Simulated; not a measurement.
{"formula": "Mo5Ge3", "space_group": "P6_3/mcm", "property": "relaxed structure and ground state", "method": {"name": "vdW-DF-cx", "program": "VASP 6.6.1", "in_general": "The crystal is relaxed with density functional theory in VASP, a plane-wave PAW code, using vdW-DF-cx, a nonlocal van der Waals functional, with spin. DFT starts from a learned potential's guess (PET-MAD or PET-OMat) where that lies near the starting structure, and from the starting structure too where the guess goes far. A few collinear magnetic orders are tried wherever a moment survives, and the relaxation keeps the starting symmetry unless such an order lowers it. All this is at 0 K, for perfectly ordered crystals, without zero-point energy, spin–orbit coupling or a Hubbard U. VASP gives the energies, forces and stresses, and our own optimiser moves the atoms and the cell, with the stress corrected for the finite cutoff."}, "values": {"volume_Å3_per_atom": 15.05, "density_g_per_cm3": 9.62, "formation_energy_eV_per_atom": -0.052, "band_gap_eV": 0.0, "magnetic_order": "none"}, "structure": {"cell": {"a": 7.388, "c": 5.095}, "sites": [["Mo", "4d", "1/3", "2/3", 0], ["Mo", "6g", 0.2317, 0, 0.25], ["Ge", "6g", 0.6055, 0, 0.25]], "relaxed_in": "vdW-DF-cx", "starting_structure": "a calculated one from the Materials Project", "before_relaxation": {"space_group": "P6_3/mcm", "cell": {"a": 7.478, "c": 5.129}, "sites": [["Mo", "4d", "1/3", "2/3", 0], ["Mo", "6g", 0.2328, 0, 0.25], ["Ge", "6g", 0.6074, 0, 0.25]]}}, "notes_on_the_results": {"notes": ["Relaxed Mo₅Ge₃: space group P6_3/mcm, 16 atoms in the primitive cell, 15.05 Å³ per atom, 9.62 g/cm³", "Neighbours: Mo1 has 8 Mo (2 at 2.55 and 6 at 3.18 Å) and 6 Ge at 2.60 Å. Mo2 has 5 Ge (2 at 2.54, 1 at 2.76 and 2 at 2.82 Å) and 10 Mo (2 at 2.96, 4 at 3.07 and 4 at 3.18 Å). Ge has 9 Mo at 2.54 to 2.82 Å and 2 Ge at 2.99 Å.", "Formation energy: −0.052 eV per atom, from bcc Mo (space group Im-3m) and Ge (space group Fd-3m).", "Magnetism: no moments. No lower state came from starting with parallel or opposed spins.", "Band gap (vdW-DF-cx): none, so it is a metal. The density of states at the Fermi level, averaged over about 0.1 eV, is 0.86 per eV per atom."]}, "run_times": {"this_calculation": ["The learned potential PET-MAD, first guess at the structure, which DFT may not use (16 atoms): 16 s on 4 vCPUs (Intel Xeon).", "VASP, vdW-DF-cx single point, 9 runs (16 atoms): from 64 s (175 k-points, light settings) to 6.5 min (175 k-points, spin-polarised, light settings) on 32 vCPUs, summing to 27 min.", "The learned potential PET-OMat, finite-difference Hessian to precondition DFT's relaxation, 2 runs (16 atoms): 9 to 10 s each on 4 vCPUs (AMD EPYC).", "VASP, vdW-DF-cx relaxation, 2 runs (16 atoms, 3 steps): 3.9 min (96 k-points) and 5.4 min (288 k-points) on 32 vCPUs (AMD EPYC).", "VASP, vdW-DF-cx single point with band energies (16 atoms, 216 k-points, bands at 72 k-points): 4.5 min on 32 vCPUs (Intel Xeon).", "Together these used 22 vCPU-hours."]}}